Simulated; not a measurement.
{"formula": "Ba3CaTi2O8", "space_group": "P-3m1", "property": "phonon spectrum", "method": {"name": "harmonic phonons by finite displacements in r²SCAN", "program": "Our DFT code for the forces and phonopy 4.13 for the interpolation, with our own scripts for the force constants and sums", "known_error": "In our tests of r²SCAN, 11 of 136 crystals with a measured structure had an imaginary mode, and in 7 crystals whose lowest mode was at 20i to 73i cm⁻¹, VASP's lay within 9 cm⁻¹ of it."}, "notes": ["The force constants are from frozen waves at 4 distinct wavevectors, on a superlattice that is at least 11 Å across.", "The LO–TO splitting is from Born charges and ε∞ found by perturbation theory in our DFT code with r²SCAN.", "The optical frequencies at Γ are without the shift of the longitudinal modes.", "The zone's boundary is listed only where a wave doubles the cell.", "The dispersion's lines are in the reciprocal axes of the conventional cell, and run from Γ up to the wave that doubles the primitive cell. A point with * is interpolated, which is least sure for the lowest branches, and can make a real mode imaginary. At ζ = 0 the longitudinal modes have their shift for that direction.", "A negative frequency is an imaginary one.", "The remaining notes are on the crystal's structure and ground state.", "In a wide-gap oxide of Ti, V, Nb, Ta, Mo or W, the gap in r²SCAN is typically 0 to 15% below the measured edge of absorption, by our tests."], "caution": "Some of these results are doubtful; see the notes after them.", "values": {"has_imaginary_modes": true, "most_imaginary_frequency_cm-1": -79, "most_imaginary_at": "Γ", "highest_frequency_cm-1": 896, "optical_frequencies_at_gamma_cm-1": [-79, -79, -31, 49, 49, 71, 76, 76, 77, 77, 92, 96, 96, 103, 148, 148, 159, 231, 240, 240, 289, 289, 292, 292, 294, 336, 336, 345, 345, 362, 395, 694, 694, 695, 695, 750, 769, 814, 818], "highest_longitudinal_frequency_at_gamma_cm-1": 896, "frequencies_at_zone_boundary_cm-1": {"A": [-76, -76, -28, 44, 44, 70, 72, 72, 72, 72, 86, 86, 92, 92, 94, 112, 132, 133, 133, 160, 247, 247, 250, 286, 286, 286, 286, 305, 329, 329, 348, 351, 351, 409, 692, 692, 697, 697, 775, 808, 809, 895], "M": [-50, -33, -30, 61, 65, 71, 74, 82, 86, 91, 92, 94, 101, 109, 129, 159, 166, 176, 180, 192, 198, 222, 250, 256, 262, 276, 304, 310, 310, 350, 353, 362, 380, 394, 694, 696, 714, 745, 756, 799, 800, 817], "L": [-43, 29, 31, 57, 66, 71, 72, 78, 81, 90, 102, 102, 108, 134, 144, 148, 169, 176, 177, 197, 207, 235, 242, 257, 265, 274, 300, 324, 329, 335, 338, 338, 362, 365, 694, 696, 728, 740, 756, 805, 816, 827]}, "dispersion_cm-1": {"(ζ, 0, 0)": {"ζ = 0": [-79, -68, -31, 0, 0, 0, 49, 49, 71, 76, 76, 77, 87, 92, 96, 103, 148, 148, 159, 160, 231, 240, 260, 289, 289, 292, 294, 324, 336, 340, 345, 345, 362, 395, 694, 694, 695, 750, 769, 791, 814, 818], "ζ = 1/4*": [-69, 22, 25, 36, 45, 52, 72, 73, 77, 82, 84, 94, 98, 101, 108, 131, 141, 148, 163, 177, 202, 245, 259, 275, 280, 288, 300, 309, 321, 350, 351, 351, 369, 396, 694, 696, 703, 750, 762, 791, 811, 816], "ζ = 1/2": [-50, -33, -30, 61, 65, 71, 74, 82, 86, 91, 92, 94, 101, 109, 129, 159, 166, 176, 180, 192, 198, 222, 250, 256, 262, 276, 304, 310, 310, 350, 353, 362, 380, 394, 694, 696, 714, 745, 756, 799, 800, 817]}, "(ζ, ζ, 0)": {"ζ = 0": [-79, -68, -31, 0, 0, 0, 49, 49, 71, 76, 76, 77, 87, 92, 96, 103, 148, 148, 159, 160, 231, 240, 260, 289, 289, 292, 294, 324, 336, 340, 345, 345, 362, 395, 694, 694, 695, 750, 769, 791, 814, 818], "ζ = 1/3*": [-47, -36, -36, 62, 70, 70, 86, 86, 86, 90, 98, 98, 122, 133, 158, 158, 164, 173, 173, 179, 179, 207, 255, 255, 279, 282, 282, 307, 334, 343, 343, 368, 386, 386, 696, 696, 721, 748, 748, 801, 801, 811], "ζ = 1/2": [-50, -33, -30, 61, 65, 71, 74, 82, 86, 91, 92, 94, 101, 109, 129, 159, 166, 176, 180, 192, 198, 222, 250, 256, 262, 276, 304, 310, 310, 350, 353, 362, 380, 394, 694, 696, 714, 745, 756, 799, 800, 817]}, "(0, 0, ζ)": {"ζ = 0": [-79, -79, -31, 0, 0, 0, 49, 49, 71, 76, 76, 77, 77, 96, 96, 99, 103, 148, 148, 197, 231, 240, 240, 289, 289, 292, 292, 332, 336, 336, 345, 345, 391, 395, 694, 694, 695, 695, 769, 796, 814, 896], "ζ = 1/4*": [-77, -77, -29, 28, 28, 62, 62, 65, 71, 74, 74, 81, 81, 95, 95, 102, 118, 141, 141, 180, 242, 244, 244, 284, 284, 292, 292, 319, 332, 332, 349, 349, 367, 406, 693, 693, 696, 696, 772, 800, 813, 895], "ζ = 1/2": [-76, -76, -28, 44, 44, 70, 72, 72, 72, 72, 86, 86, 92, 92, 94, 112, 132, 133, 133, 160, 247, 247, 250, 286, 286, 286, 286, 305, 329, 329, 348, 351, 351, 409, 692, 692, 697, 697, 775, 808, 809, 895]}}, "density_of_states": {"bin_width_cm-1": 50, "percent_of_modes": [4, 19, 13, 9, 5, 11, 10, 7, 0, 0, 0, 0, 0, 5, 4, 4, 6, 0], "percent_imaginary": 4.5}, "mean_frequency_cm-1": null, "zero_point_energy_meV_per_atom": null, "vibrational_entropy_J_per_K_mol_atoms": null, "isochoric_heat_capacity_J_per_K_mol_atoms": null}, "structure": {"cell": {"a": 5.973, "c": 7.56}, "sites": [["Ba", "1a", 0, 0, 0], ["Ba", "2d", "1/3", "2/3", 0.3462], ["Ca", "1b", 0, 0, 0.5], ["Ti", "2d", "1/3", "2/3", 0.79], ["O", "2d", "1/3", "2/3", 0.0252], ["O", "6i", 0.1717, 0.8283, 0.6937]], "relaxed_in": "r²SCAN", "starting_structure": "a calculated one from the Alexandria database"}, "ground_state": {"method": "r²SCAN", "program": "our DFT code", "energy_above_hull_meV_per_atom": 9, "magnetic_order": "none"}, "notes_on_the_results": {"notes": ["There are imaginary modes at 4 of the 4 wavevectors that were calculated. The lowest calculated mode is 79i cm⁻¹ at Γ. It has 71% of its kinetic energy on O and 28% on Ba, and moves the atoms mostly perpendicular to c. O moves furthest. So the crystal would distort at 0 K, unless zero-point motion prevents it. Heat can make such a structure stable, which harmonic phonons can't show.", "The sums over the modes don't count as values, since they need every mode to be real. With every imaginary mode, which is 4.5% of all, taken as a real one of the same size, the sums over the zone give a mean frequency of 291 cm⁻¹, a zero-point energy of 54.2 meV per atom, and at 298 K an entropy of 29.2 and a heat capacity of 20.3 J/(K·mol of atoms). The lowest gap in the spectrum runs from 409 to 692 cm⁻¹."]}, "run_times": {"this_property": ["Our DFT code, r²SCAN single point, 15 runs (14 atoms, 4×4×4 k-mesh): 6 to 21 s each on 4 vCPUs (AMD EPYC), summing to 3.3 min.", "Our DFT code, r²SCAN single point, 34 runs (28 atoms, 32 k-points): 12 to 17 s each on 16 vCPUs (AMD EPYC), summing to 7.8 min.", "Our DFT code, r²SCAN DFPT permittivity and Born charges with their ground state (14 atoms, 36 k-points, further k-points of its own for the field's response): 11 s on 16 vCPUs (AMD EPYC).", "phonopy, phonon spectrum and thermal properties from given force constants (14 atoms): 7 s on 4 vCPUs (Intel Xeon).", "phonopy, phonon density of states from given force constants (14 atoms): 4 s on 4 vCPUs (Intel Xeon).", "phonopy, phonon dispersion from given force constants (14 atoms): 2 s on 4 vCPUs (Intel Xeon).", "Together these used 2.4 vCPU-hours."]}}